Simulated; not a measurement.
{"material": "A free film of wurtzite (P6₃mc) ZnO with (0001) faces, 6 layers of cations thick, in a 2×2 cell, at its crystal's own lattice, with 2 × (OH⁻ added on the polarisation's positive face and H⁺ added on its negative one) in the cell", "series": ["A free film of a compound in the phase wurtzite (P6₃mc) with (0001) faces, 6 layers of cations thick, in a 2×2 cell, at its crystal's own lattice, with 2 × (OH⁻ added on the polarisation's positive face and H⁺ added on its negative one) in the cell. What changes is the compound.", "A free film of wurtzite (P6₃mc) ZnO with (0001) faces, 6 layers of cations thick, in a 2×2 cell, at its crystal's own lattice. What changes is what cancels the polarisation's bound charge.", "A free film of wurtzite (P6₃mc) ZnO with (0001) faces, in a 2×2 cell, at its crystal's own lattice, with 2 × (OH⁻ added on the polarisation's positive face and H⁺ added on its negative one) in the cell. What changes is the thickness.", "A free film of wurtzite (P6₃mc) ZnO with (0001) faces, 6 layers of cations thick, in a 2×2 cell, at its crystal's own lattice, with n × (OH⁻ added on the polarisation's positive face and H⁺ added on its negative one) in the cell. What changes is the number n."], "method": "Plane-wave PAW DFT in VASP 6.6.1, with static nuclei and a 600 eV cutoff, on a neutral periodic film of Zn24O26H4 with 14 Å of vacuum and a dipole correction. It was cut from the crystal's r²SCAN+rVV10 structure (indexed on a cell of 3.231, 3.231 and 5.200 Å at 90.0°, 90.0° and 120.0°), with a face of 6.461 × 6.461 Å at 60.0°. Energies are on a 3×3 k-mesh. Levels are on a 3×3 one with Γ, which can miss a band's edge, and so are HSE06's energies, as differences from r²SCAN+rVV10's. One-shot HSE06 is HSE06's energy and levels on r²SCAN+rVV10's orbitals, without self-consistency. There is no vibrational energy, substrate or electrode. The learned potential PET-MAD, with an electrostatic term of ours, relaxed 882 arrangements of a face on 1 cut of the crystal, with the inside held, and then 27 whole films. With its steps, r²SCAN+rVV10 relaxed 2 structures, and this is the lowest that keeps the phase. The others ended +0.08 eV from it. No larger cell was searched, and no other phase unless the film fell into it. Its cations were cut only as they can be in the face's smallest cell. Every atom was free, with no symmetry. The other functionals' values are single points on that structure and on its crystal's. By our own marks, a film keeps its phase if at most a twentieth of its middle layers' bonds break, as few are new, and as vectors they lie within 0.28 Å of the crystal's on average. A bond that moves by over 1.2 Å counts as broken.", "known_errors": ["We have no measured energy for this sort of ending.", "The crystals' ionisation energies in HSE06, one-shot or self-consistent, against 9 from photoemission on oxides and GaN: 7% off on average (our mark is 10%), and 3 are too large in size; the changes between them are 71% off (mark 50%), and 24 of 27 go the right way. This missed our marks.", "A search with twice the effort, from another seed, found a lower form, by over 0.02 J/m², in 3 of 34 films with an ending or moved ions that keep their phase. The largest gain was 0.09 J/m², or 8% of their mean surface energy.", "The records give the forms so found, but a film with no such start may have missed as much.", "With hydrogen on the faces, the levels depend on which of several nearly tied arrangements is lowest. In 33 of our first 94 watered films with several forms, those within 0.1 eV of each other differed by over 0.5 eV in the vacuum's step, and by up to 1.9 eV, or 30% of an ionisation energy.", "In PBEsol, Quantum ESPRESSO's energies for each area differ from VASP's by 1.1% on average, in 82 of our bare films.", "On average over the 27 of our bare ZnO films that had both, one-shot HSE06 differs from self-consistent HSE06 by 0.4% in the energy for each area, +0.32 eV (+5.0%) in the ionisation energy and +0.09 eV (+3.4%) in the gap."], "doubts": ["Some of these results are doubtful; see the notes after them."], "thickness_at_the_crystal's_density_nm": 1.56, "r²SCAN+rVV10_phase": "Of the 48 bonds that its middle has as cut, it has broken 0, and it has made 0 new. As vectors they lie 0.06 Å from the crystal's. The coordination there is 4.0. So it keeps its phase.", "energies": {"about": "The film's energy over that of its crystal and the gases, for the area of its two faces, so it's their mean. The cell takes up 2 H2O, as free molecules at 0 K.", "surface_energy_J_per_m2": {"r²SCAN+rVV10": 0.615, "r²SCAN": 0.491, "PBEsol": 0.462, "LDA": 0.491, "one-shot HSE06": 0.445, "spread_as_percent_of_the_main_value": 28}, "the_compound's_usual_phase": "wurtzite (P6₃mc)", "the_film's_energy_over_that_phase's_crystal_and_the_gases_meV_per_cation": {"r²SCAN+rVV10": 115.6, "r²SCAN": 92.2, "PBEsol": 86.9, "LDA": 92.3, "one-shot HSE06": 83.6}, "energy_of_the_change_from_the_bare_film_eV": {"for": "each pair of charges", "r²SCAN+rVV10": -3.107, "r²SCAN": -3.07, "PBEsol": -2.694, "LDA": -2.645, "methods_agree_on_the_sign": "yes"}}, "r²SCAN+rVV10_stress": {"about": "The film's stress beyond its crystal's, as the mean of its two faces. It's positive where a face would shrink, and x is along the cell's first axis.", "surface_stress_N_per_m": {"xx": 1.18, "yy": 1.0, "xy": 0.03}}, "r²SCAN+rVV10_polarisation": {"the_crystal's_bound_charge_by_formal_charges": "1.92 e on each face of the cell (85 μC/cm²), positive on the top", "opposite_charge_of_the_moved_ions_e": 2, "cations'_mean_shift_against_the_anions_along_x_y_and_the_normal_A": {"in_the_crystal": [0.0, 0.0, 0.624], "in_the_film's_middle": [-0.001, 0.001, 0.645]}, "about_that_shift": "The film's is the crystal's, plus the mean change in each middle cation's offset from the centre of the 5 anions that are its nearest in the unstrained crystal.", "that_shift_in_the_middle_along_the_crystal's_as_percent_of_it": 103}, "levels_eV": {"the_top's_vacuum_over_the_bottom's": {"r²SCAN+rVV10": -0.53, "r²SCAN": -0.53, "PBEsol": -0.44, "LDA": -0.48}, "about_the_edges": "Against the vacuum beside each face. The film's own edges are its last filled and first empty levels, wherever in the film they lie. The crystal's edges are those of the bulk, placed by the mean potential at the middle layers' cations, so they leave out surface states and confinement.", "the_film's_own_edges": {"r²SCAN+rVV10": {"top": {"ionisation_energy": 4.25, "electron_affinity": 2.92}, "bottom": {"ionisation_energy": 4.78, "electron_affinity": 3.45}, "gap": 1.34}, "one-shot HSE06": {"top": {"ionisation_energy": 5.31, "electron_affinity": 2.62}, "bottom": {"ionisation_energy": 5.84, "electron_affinity": 3.15}, "gap": 2.69}}, "the_crystal's_edges": {"r²SCAN+rVV10": {"top": {"ionisation_energy": 4.32, "electron_affinity": 3.14}, "bottom": {"ionisation_energy": 4.85, "electron_affinity": 3.66}, "gap": 1.18}, "one-shot HSE06": {"top": {"ionisation_energy": 5.38, "electron_affinity": 2.8}, "bottom": {"ionisation_energy": 5.91, "electron_affinity": 3.33}, "gap": 2.58}}}, "r²SCAN+rVV10_structure": {"about": "Coordinations are Hoppe's effective ones, with their weighted bond lengths. An anion's charge is Bader's, with its hydrogens'. A face's anions are those down to 1.2 Å under its outer layer of cations.", "space_group_within_0.05_A": "P1", "its_cut_leaves_two_like_faces": false, "the_crystal": {"coordination": 4.0, "bond_A": 1.969, "bader_charge_e": 1.27, "anions": ["8 O on 4 cations at 1.97 Å, -1.27 e"]}, "layers_of_cations_from_the_top": {"coordination": [4.3, 4.0, 4.0, 4.0, 4.0, 3.8], "bond_A": [2.029, 1.975, 1.972, 1.971, 1.972, 1.956], "bader_charge_e": [1.29, 1.27, 1.27, 1.27, 1.27, 1.26]}, "spacings_between_them_A": [2.623, 2.604, 2.609, 2.609, 2.615], "their_changes_from_the_crystal's_percent": [0.9, 0.1, 0.4, 0.3, 0.6], "each_face's_anions_and_any_foreign_ones_inside": {"top": ["4 O on 4 cations at 1.98 Å, -1.26 e", "2 OH on 3 cations at 2.17 Å, -0.69 e"], "bottom": ["2 O on 3 cations at 1.89 Å, -1.25 e", "2 OH on 3 cations at 2.05 Å, -0.65 e"]}, "cell_A": [[6.461, 0.0, 0.0], [3.231, 5.596, 0.0], [0.0, 0.0, 30.9]], "fractional_positions": {"H": "0.0590 0.4655 0.7728; 0.0588 0.9655 0.7728; 0.8348 0.8413 0.2273; 0.3341 0.3411 0.2272", "O": "0.0354 0.4784 0.7420; 0.0352 0.9785 0.7420; 0.6587 0.6686 0.6858; 0.6587 0.1686 0.6858; 0.1687 0.1626 0.6742; 0.1686 0.6627 0.6742; 0.8225 0.3379 0.5968; 0.8225 0.8378 0.5968; 0.3397 0.8291 0.5942; 0.3396 0.3291 0.5942; 0.1601 0.6697 0.5116; 0.1599 0.1695 0.5116; 0.6661 0.1666 0.5106; 0.6660 0.6665 0.5105; 0.3301 0.3354 0.4273; 0.3301 0.8354 0.4267; 0.8312 0.8347 0.4265; 0.8311 0.3347 0.4261; 0.1639 0.6677 0.3423; 0.6626 0.1683 0.3423; 0.1654 0.1698 0.3419; 0.6643 0.6700 0.3418; 0.8322 0.8391 0.2585; 0.3318 0.3391 0.2584; 0.8326 0.3402 0.2578; 0.3323 0.8404 0.2576", "Zn": "0.8594 0.8178 0.7054; 0.8594 0.3178 0.7054; 0.3155 0.3393 0.6968; 0.3155 0.8393 0.6968; 0.6636 0.6675 0.6207; 0.6635 0.1674 0.6206; 0.1646 0.1667 0.6118; 0.1646 0.6667 0.6117; 0.8252 0.3371 0.5331; 0.8253 0.8369 0.5330; 0.3336 0.8329 0.5309; 0.3334 0.3329 0.5308; 0.1630 0.6696 0.4479; 0.1622 0.1687 0.4479; 0.6658 0.1678 0.4471; 0.6650 0.6674 0.4470; 0.3293 0.3344 0.3638; 0.8298 0.8340 0.3631; 0.3321 0.8374 0.3629; 0.8325 0.3370 0.3624; 0.1764 0.6829 0.2797; 0.6755 0.1833 0.2797; 0.1540 0.1615 0.2772; 0.6534 0.6619 0.2771"}}, "notes_on_the_results": {"doubts": ["The bare film that its change counts from is only metastable, 0.14 J/m² over one that has left the phase, in r²SCAN+rVV10."]}, "run_times": ["a crystal's r²SCAN+rVV10 relaxation in VASP, with steps from PET-MAD (4 atoms): 283 s on 8 vCPUs (AMD EPYC).", "a search of the faces with the learned potential PET-MAD, 5 runs (12 to 54 atoms): 183 to 332 s each on 16 vCPUs (AMD EPYC, Intel Xeon).", "a film's r²SCAN+rVV10 relaxation in VASP, with steps from PET-MAD, 5 runs (54 atoms): 1,482 to 2,699 s each on 32 vCPUs (AMD EPYC, Intel Xeon).", "relaxations with the learned potential PET-MAD, 2 runs (12 to 54 atoms): 26 to 30 s each on 8 vCPUs (AMD EPYC).", "a film's single points in VASP, in r²SCAN+rVV10, r²SCAN, PBEsol and the LDA, with Bader's charges by critic2 (54 atoms): 1,039 s on 32 vCPUs (AMD EPYC).", "a film's one-shot HSE06 single point in VASP, after one in r²SCAN+rVV10 (54 atoms): 1,559 s on 16 vCPUs (AMD EPYC).", "a crystal's single points in VASP, in r²SCAN+rVV10, r²SCAN, PBEsol and the LDA, with Bader's charges by critic2 (16 atoms): 358 s on 16 vCPUs (Intel Xeon).", "a crystal's one-shot HSE06 single point in VASP, after one in r²SCAN+rVV10 (16 atoms): 521 s on 16 vCPUs (AMD EPYC).", "a crystal's single points in VASP, in r²SCAN+rVV10, r²SCAN, PBEsol and the LDA, with Bader's charges by critic2, 2 runs (4 atoms): 164 to 258 s each on 8 vCPUs (AMD EPYC).", "a crystal's one-shot HSE06 single point in VASP, after one in r²SCAN+rVV10 (4 atoms): 370 s on 8 vCPUs (AMD EPYC).", "a film's r²SCAN+rVV10 relaxation in VASP, with steps from PET-MAD, 10 runs (12 atoms): 324 to 2,549 s each on 8 vCPUs (AMD EPYC, Intel Xeon).", "a film's single points in VASP, in r²SCAN+rVV10, r²SCAN, PBEsol and the LDA, with Bader's charges by critic2 (12 atoms): 905 s on 8 vCPUs (AMD EPYC).", "a film's r²SCAN+rVV10 single point in VASP, as a triplet (12 atoms): 965 s on 8 vCPUs (AMD EPYC).", "a molecule's r²SCAN+rVV10 relaxation in VASP, and its single points in the other functionals (3 atoms): 457 s on 16 vCPUs (AMD EPYC)."]}